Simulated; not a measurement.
{"formula": "Ba4Ag3Zn", "space_group": "Pmm2", "property": "Bader charges", "method": {"name": "r²SCAN, with Bader's analysis of the density", "program": "our DFT code", "known_error": "In our tests on over 100 crystals, our DFT code's and VASP's mean charges of an element differed by 0.01 e in the median, and by about 0.3 e at most, in perchlorates, where our DFT code's match a calculation with all the electrons."}, "notes": ["Sites are numbered by element in the order of the structure's list, and are given only where an element's atoms differ by 0.05 e or more.", "A Bader charge is not an oxidation state: in a salt it's usually smaller, and in an alloy it also counts how the atoms share the space.", "Our own script averages the atoms' charges, and gives any maximum of the density on a bond between two like atoms of a non-metal or metalloid to those atoms.", "Electrons between the atoms, as in an electride, count as an atom's unless the density has a maximum there."], "values": {"mean_charges_e": {"Ba": 1.07, "Ag": -1.12, "Zn": -0.92}, "charges_of_unlike_sites_e": {"Ag1": -1.09, "Ag2": -1.1, "Ag3": -1.18}, "mean_basin_volumes_Å3": {"Ba": 34.6, "Ag": 38.7, "Zn": 35.9}}, "structure": {"cell": {"a": 4.704, "b": 4.95, "c": 12.474}, "sites": [["Ba", "1a", 0, 0, 0], ["Ba", "1b", 0, 0.5, 0.2781], ["Ba", "1c", 0.5, 0, 0.501], ["Ba", "1d", 0.5, 0.5, 0.7776], ["Ag", "1a", 0, 0, 0.7034], ["Ag", "1b", 0, 0.5, 0.5743], ["Ag", "1c", 0.5, 0, 0.1959], ["Zn", "1d", 0.5, 0.5, 0.0805]], "relaxed_in": "r²SCAN", "starting_structure": "a calculated one from the Alexandria database"}, "ground_state": {"method": "r²SCAN", "program": "our DFT code", "energy_above_hull_meV_per_atom": 12, "magnetic_order": "none"}, "run_times": {"this_property": ["Our DFT code, r²SCAN single point with Bader charges (8 atoms, 280 k-points): 68 s on 4 vCPUs (AMD EPYC)."]}}